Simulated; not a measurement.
{"material": "amorphous Ge₈₅Si₁₀La₅ oxide", "nominal_atomic_percent": {"Ge": 28.57, "La": 1.68, "O": 66.39, "Si": 3.36}, "how_its_cells_were_made": "The learned potential PET-MAD-S 1.6 cooled 6 melts of about 100 atoms (starting temperature 3200 to 3800 K) at 70 to 83 K/ps, with its pressure corrected to DFT's, to 45% of their starting temperature, and then to 300 K in a few ps. VASP, in r²SCAN+rVV10 without spin, then relaxed each glass's atoms and volume at 0 K. Springs kept the hot anions from pairing. So fast a quench leaves more disorder than a real glass has, and the composition may really crystallise or unmix.", "cell": "Number 3 of 6. One cell's values scatter about the glass's.", "atoms_in_the_cell": {"Ge": 28, "La": 2, "O": 67, "Si": 4}, "structure": {"method": "A learned potential's quench, last relaxed in r²SCAN+rVV10 by our DFT code.", "cubic_cell_side_angstrom": 11.688, "positions_angstrom": {"Ge": [[7.89, 6.34, 3.41], [5.45, 4.66, 4.58], [10.92, 3.26, 6.02], [7.62, 0.54, 2.27], [0.22, 7.68, 3.97], [7.04, 9.24, 3.3], [7.5, 11.21, 8.47], [8.88, 5.78, 8.11], [1.93, 3.87, 7.6], [2.13, 8.56, 11.31], [7.24, 4.5, 0.99], [3.08, 1.27, 8.51], [9.04, 3.9, 10.52], [2.32, 6.61, 6.01], [4.69, 3.28, 10.44], [11.19, 7.57, 6.97], [9.98, 2.86, 1.37], [7.23, 1.37, 10.92], [4.42, 8.69, 4.96], [5.03, 11.28, 6.51], [9.37, 8.61, 9.35], [11.39, 10.52, 2.72], [9.82, 0.82, 4.35], [6.11, 4.11, 7.54], [1.19, 11.2, 10.19], [4.18, 5.12, 1.63], [8.25, 1.87, 6.78], [4.44, 8.34, 1.82]], "La": [[2.07, 3.52, 3.54], [1.42, 4.76, 11.35]], "O": [[4.25, 0.14, 7.96], [2.18, 9.76, 10.01], [8.29, 9.94, 9.32], [2.32, 4.87, 6.18], [3.44, 9.11, 0.65], [8.35, 1.01, 5.26], [8.02, 5.87, 1.74], [9.94, 8.52, 10.99], [6.24, 3.11, 4.4], [10.88, 1.51, 0.76], [5.02, 4.63, 6.29], [11.11, 1.87, 4.93], [6.52, 10.62, 7.16], [0.76, 0.2, 2.43], [5.48, 0.74, 5.31], [10.17, 6.14, 6.98], [6.55, 0.35, 9.68], [8.21, 3.04, 1.31], [5.74, 4.23, 1.8], [3.68, 8.5, 3.4], [10.37, 4.0, 11.68], [1.21, 7.23, 7.22], [5.25, 4.18, 9.04], [1.55, 0.47, 11.6], [6.41, 6.1, 4.27], [0.63, 9.01, 0.45], [2.0, 4.44, 9.18], [9.29, 3.27, 6.62], [7.6, 4.81, 10.99], [3.91, 7.34, 5.99], [8.31, 8.03, 3.41], [10.73, 3.81, 2.65], [8.61, 2.22, 10.25], [2.43, 5.08, 1.78], [7.69, 0.33, 0.55], [4.83, 6.72, 1.33], [10.69, 8.72, 8.19], [7.4, 5.26, 7.38], [0.3, 3.23, 7.34], [1.52, 0.52, 8.81], [1.45, 2.61, 1.47], [7.89, 10.75, 3.17], [3.91, 4.38, 11.55], [6.0, 2.54, 11.35], [9.18, 1.35, 2.77], [10.51, 10.93, 4.18], [8.75, 0.61, 7.88], [3.9, 10.12, 5.83], [10.97, 8.18, 5.35], [6.72, 2.46, 7.36], [10.32, 10.26, 1.35], [6.0, 9.15, 1.9], [3.8, 2.15, 3.78], [6.13, 9.0, 4.78], [4.05, 4.95, 3.59], [0.64, 9.11, 3.12], [8.43, 7.18, 9.03], [11.09, 6.43, 3.02], [1.65, 6.8, 4.4], [1.99, 6.9, 10.98], [9.71, 4.6, 9.1], [3.59, 1.99, 10.02], [2.94, 2.48, 7.25], [9.03, 5.27, 4.22], [6.07, 1.13, 2.74], [11.2, 10.73, 10.44], [11.44, 4.57, 4.94]], "Si": [[0.78, 1.21, 1.12], [10.52, 5.05, 3.66], [5.33, 1.77, 4.05], [10.92, 9.64, 11.64]]}}, "density": {"method": "The volume that VASP's r²SCAN+rVV10 gave after the learned potential's quench.", "known_error": "It was 4% from the measured density (root mean square) in 45 oxide glasses and dense films.", "g_per_cm3": 3.64}, "thermal_conductivity": {"method": "Calculated by the harmonic theory of Allen and Feldman, in r²SCAN+rVV10 without spin, by our plane-wave PAW DFT code. That relaxed the cell's atoms again at its volume, to 0.003 eV/Å, and found its force constants by perturbation theory, at 500 eV and Γ. They were interpolated to 4×4×4 wavevectors, with the long-ranged forces of the Born charges. A mode's diffusivity sums its couplings to the others by the heat flux, and we gave that sum's delta function a Gaussian's standard deviation of 1.1 meV, which is four spacings of the lower half of the modes. The modes have Bose–Einstein statistics, and the structure is frozen at every temperature. Anharmonicity, the long free paths of sound waves, any electrons' heat and a film's interfaces are left out.", "known_error": "It usually reads low, and it failed its check on films. For about 55 bulk oxide glasses at room temperature, it gave a median 0.8 of the measured value, and 0.65 to 1.1 for eight in ten. About a quarter of those were measured as diffusivities, which we multiplied by our own heat capacities. For 19 oxide and nitride films the median was 0.8 too, but that range was 0.5 to 1.6, and it predicted the changes between one laboratory's films no better than assuming none. In–Zn and In–Ga–Zn oxides read 0.45 to 0.75, and no oxide of Hf or Zr could be checked. Other temperatures are nearly unchecked, and the cold values can be much lower still, as Si₃N₄'s was at 100 K.", "at_300_k_w_per_m_k": 0.536, "along_x_y_and_z_at_300_k_w_per_m_k": [0.441, 0.585, 0.582], "by_temperature_w_per_m_k": {"100 K": 0.337, "150 K": 0.423, "200 K": 0.475, "250 K": 0.51, "300 K": 0.536, "400 K": 0.571, "500 K": 0.592, "600 K": 0.606}}, "dielectric_response": {"method": "Perturbation theory in r²SCAN+rVV10 by our DFT code, on a shifted 2×2×2 mesh, with the ions' part from the harmonic modes at Γ. One soft mode can dominate that part in a cell.", "known_error": "These weren't themselves checked against measurements. In 356 oxide cells both constants were a median 2% above those of a method in VASP, whose static constant erred by about 25% against measured oxides. That one was 1.6 to 1.8 times too high for five of nine films with much La or Zr, and only 0.4 to 0.6 of the four highest measured constants, those of Nb₂O₅, SrTa₂O₆, LaLuO₃ and a bismuth borate.", "electronic_dielectric_constant": 2.64, "static_dielectric_constant": 5.87, "mean_born_charges_e": {"Ge": 3.31, "La": 3.93, "O": -1.69, "Si": 3.2}}, "run_times": ["r²SCAN+rVV10 relaxation, perturbation theory with a field and Allen–Feldman sums in our DFT code (101 atoms): 672 s on 16 vCPUs (AMD EPYC)."]}